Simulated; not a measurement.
{"material": "amorphous SiO₂/largely crystalline HfO₂ with an oxide layer of 50% Al and 50% Ba", "family": "dipole layers between amorphous silica and largely crystalline hafnia", "design": {"dopant": "Ba", "codopant": "Al", "share": 50}, "added_cations_1e14_per_cm2": {"Al": 3.63, "Ba": 3.63}, "method": "Learned potentials made this structure. NEP89 quenched the two films, and PET-MAD relaxed them, and then, with every mass set to 25 u, melted the middle of the stack at 5000 K, held it at 3200 K for 4.5 ps, cooled it to 1400 K in 9 ps and then to 100 K, and relaxed it. r²SCAN at 500 eV (PAW, Γ point, dipole correction) then relaxed it for up to 12 steps, towards 0.12 eV/Å. Atoms tagged 0 stayed where the potentials put them, and those tagged 2 moved as one body. The undoped stacks' and crystalline oxides' values were calculated beforehand in the DFT code, with the same PAW files. A threshold shift is the vacuum step of a blank, which is the same stack with a layer of HfO₂, less this stack's.", "check_against_measurements": "This method missed its check: for six elements, differences between mean shifts were 0.32 V off, where 0.25 was allowed and predicting no change gives 0.44. That supports a large change's direction, and not its size. The other quantities are unchecked. Measured with Al alone, in other stacks: +40 mV for each 10¹⁴/cm² (Suarez-Segovia et al., IEEE Electron Device Letters), and +0.12 V for 0.56 nm of its oxide (Zheng et al., IEEE Transactions on Electron Devices, 2022). No measured shift was compared for Ba.", "limits": "There is no silicon channel, gate metal or fixed charge, and the layer was put at the interface by hand. The potentials have no explicit long-range electrostatics. PET-MAD's energies favour large dipoles more than r²SCAN's do, so it probably exaggerates differences between layers. The slab's free faces can set its gap. The melt's height is fixed by an assumed volume for each oxide, which the added thickness mostly repeats.", "note": "This is one small glass. Its step scatters from glass to glass by 0.6 to 1.2 V, depending on the layer, so only the mean of many is a prediction. A state's shares are as the DFT code divides it among the atoms, and another division would give other shares.", "zero_of_the_shifts": "The blank only adds HfO₂ to HfO₂, which should shift nothing, yet its vacuum step lies 0.26 ± 0.05 V from that of the stack with no layer, for an unknown cause. So the zero of these shifts is unsure by about that much, and those from the blank were mostly more negative than the measured ones.", "threshold_shift_of_all_cells_V": {"mean": -0.695, "standard_error": 0.081, "cells": 128, "mean_from_the_stack_with_no_layer": -0.43}, "r2SCAN": {"vacuum_step_hafnia_less_silica_eV": -1.419, "slab_gap_eV": 4.431, "highest_filled_state_shares": {"O": 0.94, "Si": 0.03, "Hf": 0.0, "Ba": 0.02, "Al": 0.0}, "lowest_empty_state_shares": {"O": 0.41, "Si": 0.0, "Hf": 0.58, "Ba": 0.0, "Al": 0.01}, "threshold_shift_V": -0.584, "largest_force_left_eV_per_angstrom": 0.036, "dopants": {"Al": {"effective_coordination_number": 4.32, "oxygen_bond_angstrom": 1.805, "share_of_its_oxygens_on_Si": 0.35, "share_of_its_oxygens_on_Hf": 0.65}, "Ba": {"effective_coordination_number": 5.98, "oxygen_bond_angstrom": 2.683, "share_of_its_oxygens_on_Si": 0.61, "share_of_its_oxygens_on_Hf": 0.5}}, "Si_O_Si_bridges": 44, "oxygens_on_one_Si": 9, "O_O_bonds": 0}, "structure_from_the_learned_potentials": {"cell_angstrom": [10.5, 10.5, 30.0], "elements": "O O Si O Si Si Si O O O O Si O O O O O O O Si O Si O Si O Si Si O O Si O Si O O O O O Si O O Si O Si Si O O Si O O O O Si Si O O O Si O Si O O O O O O O O Si O Si Si O Hf O O Hf O Hf O O Hf O Hf O O O O O Hf Hf O O Hf O O O O Hf O O Hf O O O O O O O Hf Hf O O O O Hf O Hf O Hf Hf O O Hf Hf Hf O O Hf O O Hf O Hf O O O O Hf O Hf O O O O O O O O Ba Al Al O Ba O O Al O Ba O Al O Ba", "tags": "011100011011011010010101011011011011110001000101111110110001100010011101221111111222212112211211212112111122122121222221122211212222211122112121111111111111111111", "positions_angstrom": [[1.367, 3.552, 9.382], [3.142, 3.477, 11.189], [6.832, 4.958, 9.938], [2.168, 9.576, 14.775], [2.68, 0.043, 7.586], [1.785, 3.06, 7.885], [7.221, 2.867, 6.27], [4.89, 9.596, 13.504], [9.13, 10.048, 11.306], [1.906, 1.447, 7.818], [7.755, 7.908, 11.152], [4.846, 9.963, 11.882], [5.672, 4.278, 8.973], [1.31, 8.061, 16.673], [6.868, 7.791, 13.487], [3.459, 10.0, 8.932], [3.112, 2.036, 13.414], [0.466, 3.497, 6.96], [2.461, 7.602, 8.912], [1.564, 2.526, 13.573], [6.526, 1.433, 5.869], [2.297, 9.35, 16.417], [8.234, 2.994, 7.622], [7.682, 9.465, 10.862], [9.153, 5.465, 6.892], [7.324, 6.656, 12.19], [6.271, 9.129, 14.249], [6.089, 9.77, 7.103], [6.454, 10.138, 11.675], [7.321, 1.834, 14.802], [8.081, 5.749, 9.211], [0.054, 9.247, 11.242], [0.876, 2.826, 12.115], [5.876, 3.805, 6.483], [0.774, 1.285, 14.259], [0.114, 7.7, 11.605], [6.25, 6.035, 11.016], [1.535, 3.811, 10.968], [10.291, 7.312, 8.206], [7.688, 7.738, 7.681], [4.943, 3.433, 7.794], [8.742, 1.706, 15.569], [8.811, 6.591, 8.013], [9.366, 3.856, 6.74], [3.839, 0.305, 6.439], [4.055, 8.766, 11.074], [5.399, 0.698, 6.835], [5.3, 3.127, 12.531], [0.882, 5.257, 11.291], [8.854, 5.964, 12.288], [10.05, 9.576, 14.797], [10.464, 6.246, 12.273], [6.776, 3.77, 12.507], [5.242, 8.067, 8.893], [7.354, 3.777, 10.983], [1.664, 3.715, 14.62], [3.756, 8.474, 9.464], [8.5, 3.417, 5.351], [6.584, 8.789, 8.27], [4.223, 0.903, 11.472], [0.52, 6.183, 13.761], [1.533, 9.385, 7.29], [3.312, 3.668, 7.583], [7.314, 9.8, 9.319], [5.118, 4.324, 17.335], [0.505, 9.265, 9.683], [5.182, 1.82, 8.025], [0.858, 10.178, 14.018], [1.706, 0.128, 17.192], [3.965, 2.387, 12.081], [1.046, 8.33, 8.469], [0.963, 9.951, 12.411], [8.361, 9.659, 23.115], [4.863, 0.594, 24.642], [10.151, 1.278, 18.967], [9.891, 8.084, 17.156], [1.276, 9.34, 20.998], [4.726, 5.33, 19.17], [8.186, 9.441, 20.676], [3.069, 3.99, 19.014], [10.183, 2.709, 20.554], [10.108, 5.527, 22.834], [1.356, 4.408, 23.119], [3.111, 0.271, 22.83], [3.109, 5.518, 22.824], [8.588, 9.787, 17.157], [10.111, 0.276, 22.822], [7.968, 4.424, 17.272], [1.399, 5.301, 19.026], [6.611, 6.994, 24.216], [1.359, 0.593, 24.643], [10.042, 6.654, 18.669], [1.434, 0.115, 19.31], [1.356, 3.035, 24.593], [1.214, 6.818, 20.597], [6.614, 4.427, 19.351], [4.856, 3.036, 24.597], [8.513, 5.192, 19.142], [3.108, 2.992, 22.637], [4.89, 9.406, 21.042], [6.673, 2.779, 20.557], [8.358, 5.846, 24.649], [10.17, 4.044, 19.023], [1.438, 5.003, 17.078], [5.883, 7.196, 18.32], [3.084, 6.54, 18.922], [10.109, 8.25, 22.636], [6.61, 8.248, 22.632], [6.424, 8.113, 20.339], [10.11, 6.997, 24.221], [4.86, 5.845, 24.638], [4.895, 6.836, 20.709], [10.111, 3.0, 22.635], [8.499, 4.146, 20.966], [3.111, 6.991, 24.212], [3.11, 8.244, 22.628], [10.111, 1.743, 24.217], [6.612, 0.275, 22.825], [6.611, 1.741, 24.22], [3.162, 2.709, 20.561], [8.354, 1.6, 20.75], [8.361, 0.593, 24.643], [1.36, 9.658, 23.114], [3.11, 1.741, 24.221], [10.041, 7.949, 20.501], [6.163, 8.671, 15.794], [8.359, 8.288, 24.589], [3.025, 7.852, 20.548], [4.859, 8.286, 24.586], [8.362, 3.035, 24.591], [4.859, 4.403, 23.118], [6.611, 5.523, 22.827], [8.36, 4.41, 23.121], [3.236, 1.268, 19.04], [5.064, 1.558, 20.593], [3.152, 9.348, 19.262], [1.362, 8.287, 24.587], [4.861, 9.657, 23.114], [4.762, 4.108, 20.962], [8.397, 0.334, 19.096], [1.362, 5.846, 24.644], [7.076, 1.934, 18.555], [6.605, 2.996, 22.64], [8.14, 6.906, 20.311], [7.242, 0.071, 14.495], [6.23, 2.427, 15.812], [1.386, 4.095, 20.953], [6.778, 5.229, 13.25], [2.468, 6.261, 15.156], [5.387, 8.679, 17.411], [6.61, 3.283, 17.428], [7.594, 2.704, 13.468], [9.858, 4.425, 15.487], [8.896, 6.863, 16.127], [5.935, 9.768, 18.75], [4.53, 0.07, 19.68], [10.229, 9.23, 18.98], [3.048, 2.657, 16.701], [3.799, 8.875, 16.703], [8.804, 10.47, 15.58], [1.408, 1.561, 20.768], [6.589, 6.051, 15.723]]}, "structure_after_r2SCAN": {"cell_angstrom": [10.5, 10.5, 30.0], "elements": "O O Si O Si Si Si O O O O Si O O O O O O O Si O Si O Si O Si Si O O Si O Si O O O O O Si O O Si O Si Si O O Si O O O O Si Si O O O Si O Si O O O O O O O O Si O Si Si O Hf O O Hf O Hf O O Hf O Hf O O O O O Hf Hf O O Hf O O O O Hf O O Hf O O O O O O O Hf Hf O O O O Hf O Hf O Hf Hf O O Hf Hf Hf O O Hf O O Hf O Hf O O O O Hf O Hf O O O O O O O O Ba Al Al O Ba O O Al O Ba O Al O Ba", "tags": "011100011011011010010101011011011011110001000101111110110001100010011101221111111222212112211211212112111122122121222221122211212222211122112121111111111111111111", "positions_angstrom": [[1.367, 3.552, 9.382], [3.015, 3.471, 11.285], [6.832, 4.932, 9.93], [1.917, 9.284, 14.712], [2.68, 0.043, 7.586], [1.785, 3.06, 7.885], [7.221, 2.867, 6.27], [4.694, 9.57, 13.445], [9.06, 9.972, 11.315], [1.906, 1.447, 7.818], [7.626, 7.881, 11.177], [4.734, 9.946, 11.846], [5.672, 4.278, 8.973], [0.882, 7.638, 16.486], [6.59, 7.648, 13.429], [3.459, 10.0, 8.932], [2.953, 1.921, 13.404], [0.466, 3.497, 6.96], [2.461, 7.602, 8.912], [1.353, 2.305, 13.437], [6.526, 1.433, 5.869], [1.88, 8.925, 16.316], [8.234, 2.994, 7.622], [7.594, 9.437, 10.877], [9.153, 5.465, 6.892], [7.2, 6.598, 12.184], [6.012, 8.983, 14.199], [6.089, 9.77, 7.103], [6.34, 10.127, 11.642], [7.106, 1.614, 14.7], [8.081, 5.749, 9.211], [-0.036, 9.143, 11.193], [0.753, 2.531, 11.932], [5.876, 3.805, 6.483], [0.638, 1.065, 14.203], [-0.017, 7.568, 11.447], [6.18, 5.975, 10.991], [1.413, 3.703, 10.976], [10.291, 7.312, 8.206], [7.688, 7.738, 7.681], [4.943, 3.433, 7.794], [8.502, 1.481, 15.512], [8.811, 6.591, 8.013], [9.366, 3.856, 6.74], [3.839, 0.305, 6.439], [3.991, 8.715, 11.065], [5.399, 0.698, 6.835], [5.19, 3.026, 12.506], [0.691, 5.084, 11.377], [8.722, 5.92, 12.306], [9.793, 9.385, 14.605], [10.333, 6.192, 12.271], [6.68, 3.635, 12.46], [5.242, 8.067, 8.893], [7.299, 3.708, 10.955], [1.289, 3.546, 14.412], [3.756, 8.474, 9.464], [8.5, 3.417, 5.351], [6.584, 8.789, 8.27], [4.088, 0.869, 11.414], [0.377, 6.206, 13.757], [1.533, 9.385, 7.29], [3.312, 3.668, 7.583], [7.314, 9.8, 9.319], [4.57, 3.981, 17.095], [0.505, 9.265, 9.683], [5.182, 1.82, 8.025], [0.664, 9.953, 13.941], [1.189, -0.329, 17.068], [3.828, 2.318, 12.095], [1.046, 8.33, 8.469], [0.901, 9.782, 12.353], [7.799, 9.165, 22.921], [4.301, 0.101, 24.448], [9.586, 0.826, 18.804], [9.462, 7.709, 16.975], [0.731, 8.863, 20.822], [4.169, 4.869, 18.984], [7.652, 8.97, 20.478], [2.532, 3.539, 18.826], [9.614, 2.245, 20.36], [9.546, 5.033, 22.64], [0.794, 3.914, 22.925], [2.549, -0.223, 22.636], [2.547, 5.024, 22.63], [8.214, 9.451, 16.957], [9.549, -0.218, 22.628], [7.469, 4.141, 17.06], [0.854, 4.848, 18.854], [6.048, 6.5, 24.022], [0.796, 0.099, 24.449], [9.496, 6.224, 18.462], [0.872, -0.344, 19.165], [0.794, 2.541, 24.399], [0.682, 6.355, 20.4], [6.064, 3.976, 19.099], [4.293, 2.543, 24.403], [7.985, 4.768, 18.952], [2.546, 2.499, 22.443], [4.337, 8.923, 20.846], [6.111, 2.342, 20.352], [7.795, 5.353, 24.455], [9.62, 3.606, 18.857], [0.896, 4.57, 16.916], [5.456, 6.867, 18.159], [2.553, 6.096, 18.71], [9.547, 7.756, 22.442], [6.047, 7.754, 22.438], [5.912, 7.654, 20.169], [9.548, 6.503, 24.027], [4.298, 5.351, 24.444], [4.366, 6.364, 20.493], [9.549, 2.506, 22.441], [7.912, 3.668, 20.767], [2.548, 6.498, 24.018], [2.548, 7.75, 22.434], [9.549, 1.249, 24.023], [6.049, -0.218, 22.631], [6.048, 1.247, 24.026], [2.606, 2.25, 20.376], [7.769, 1.131, 20.56], [7.799, 0.1, 24.449], [0.798, 9.164, 22.92], [2.548, 1.248, 24.027], [9.503, 7.483, 20.315], [5.776, 8.487, 15.706], [7.797, 7.795, 24.395], [2.502, 7.393, 20.352], [4.297, 7.792, 24.392], [7.8, 2.541, 24.397], [4.297, 3.91, 22.924], [6.048, 5.029, 22.633], [7.798, 3.916, 22.927], [2.699, 0.82, 18.877], [4.514, 1.1, 20.445], [2.611, 8.91, 19.1], [0.8, 7.793, 24.393], [4.299, 9.164, 22.92], [4.227, 3.645, 20.761], [7.805, -0.088, 18.912], [0.8, 5.352, 24.45], [6.537, 1.56, 18.344], [6.043, 2.502, 22.446], [7.61, 6.432, 20.165], [7.027, -0.135, 14.408], [5.925, 2.169, 15.609], [0.838, 3.622, 20.761], [6.682, 5.08, 13.212], [2.275, 5.835, 15.206], [4.977, 8.36, 17.277], [6.114, 2.984, 17.253], [7.476, 2.529, 13.401], [9.419, 4.266, 15.164], [8.42, 6.601, 15.877], [5.471, 9.441, 18.613], [3.99, -0.368, 19.523], [9.727, 8.772, 18.818], [2.462, 2.227, 16.538], [3.367, 8.416, 16.632], [8.587, 10.248, 15.471], [0.851, 1.106, 20.595], [6.097, 5.81, 15.591]]}, "run_times": ["melt and quench of 2 cells with the learned potential PET-MAD, 64 runs (162 atoms): 2,515 to 5,271 s each on 4 vCPUs (AMD EPYC, Intel Xeon).", "r²SCAN relaxation, 128 runs (162 atoms): 84 to 915 s each on 16 vCPUs (AMD EPYC, Intel Xeon).", "HSE06 single point, 4 runs (162 atoms): 379 to 1,149 s each on 16 vCPUs (AMD EPYC, Intel Xeon)."]}